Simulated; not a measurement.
{"formula": "Ca4ZnGa", "space_group": "P4/mmm", "property": "magnetic moments under pressure", "method": {"name": "r²SCAN, from cells of slightly less and more volume with the shape and atoms relaxed, at 0 K", "program": "dft", "known_error": "In our tests of r²SCAN on three strongly magnetic metals, the net moment's fall with pressure was within 12% of the measured one in two of them, but three times too small in YFe₂, and in 29 crystals whose d ln m/d ln V was 1 or more, another meta-GGA found no magnetic order in half, and typically differed by a factor of two in the rest."}, "caution": "The crystal's structure or ground state is in some doubt; see the notes after the results.", "values": {"log_moment_slope_with_log_volume": -5.81, "hydrostatic_bulk_modulus_GPa": 26.6}, "structure": {"cell": {"a": 3.683, "c": 13.361}, "sites": [["Ca", "2g", 0, 0, 0.367], ["Ca", "2h", 0.5, 0.5, 0.1331], ["Zn", "1a", 0, 0, 0], ["Ga", "1d", 0.5, 0.5, 0.5]], "relaxed_in": "r²SCAN", "starting_structure": "a calculated one from the Alexandria database"}, "ground_state": {"method": "r²SCAN", "program": "dft", "energy_above_hull_meV_per_atom": 33, "magnetic_order": "ferromagnetic", "kind_of_order_is_decided_in_this_method": false}, "notes_on_the_results": {"notes": ["With 2% less and more volume (steps of 0.02 in ln V), and the shape and atoms relaxed, in the same magnetic order, the pressure changes by +0.55 and −0.51 GPa, which is a bulk modulus of 26.6 GPa. Each 1% of volume changes a by 0.28% and c by 0.45%.", "The integral of the spin density's size, which is 0.10 μB per atom, changes by +10.84% when squeezed and by −12.42% when stretched, so d ln m/d ln V is −5.81. The net moment changes by +0.047 and −0.056 μB per formula unit.", "The remaining notes are on the crystal's structure and ground state.", "The magnetic order is undecided, since the lowest states are too close to rank with confidence. DFT often gives a metal weak moments that the real one lacks, so this one's may not be real."]}, "run_times": {"this_property": ["r²SCAN relaxation in a fixed cell, 7 runs (6 atoms, 484 k-points, spin-polarised): from 12 s (1 step) to 30 s (3 steps) on 16 vCPUs (AMD EPYC), summing to 2.5 min."]}}